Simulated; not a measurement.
{"formula": "SrRh3B2", "space_group": "P6/mmm", "property": "Bader charges", "method": {"name": "r²SCAN, with Bader's analysis of the density", "program": "our DFT code", "known_error": "In our tests on over 100 crystals, our DFT code's and VASP's mean charges of an element differed by 0.01 e in the median, and by about 0.3 e at most, in perchlorates, where our DFT code's match a calculation with all the electrons."}, "notes": ["A Bader charge is not an oxidation state: in a salt it's usually smaller, and in an alloy it also counts how the atoms share the space.", "Our own script averages the atoms' charges, and gives any maximum of the density on a bond between two like atoms of a non-metal or metalloid to those atoms.", "Electrons between the atoms, as in an electride, count as an atom's unless the density has a maximum there."], "values": {"mean_charges_e": {"Sr": 1.32, "Rh": -0.38, "B": -0.09}, "mean_basin_volumes_Å3": {"Sr": 15.5, "Rh": 16.5, "B": 7.9}}, "structure": {"cell": {"a": 5.642, "c": 2.932}, "sites": [["Sr", "1a", 0, 0, 0], ["Rh", "3g", 0.5, 0, 0.5], ["B", "2c", "1/3", "2/3", 0]], "relaxed_in": "r²SCAN", "starting_structure": "a calculated one, made by putting other elements into a structure from the Materials Project or the Crystallography Open Database and relaxing it with the learned potential PET-OMat"}, "ground_state": {"method": "r²SCAN", "program": "our DFT code", "energy_above_hull_meV_per_atom": 0, "magnetic_order": "none"}, "run_times": {"this_property": ["Our DFT code, r²SCAN single point with Bader charges (6 atoms, 1,377 k-points): 18 s on 4 vCPUs (AMD EPYC)."]}}